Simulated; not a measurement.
{"formula": "K2Tl2SnO6", "space_group": "C2/m", "property": "relaxed structure and formation energy", "method": {"name": "r²SCAN", "program": "our DFT code", "known_error": "On oxides and halides in our tests, it missed measured formation enthalpies by 0.07 eV per atom and volumes by 1% on average. Its competing phases and elements may have used any of our builds. Put on one zero, their energies agreed within 0.13 meV per atom in nine of ten, but about one magnetic run in fifty ended in another state."}, "notes": ["A learned potential took the relaxation's first steps, and DFT finished it. No distortion of lower symmetry was looked for, except any that an order of spins or orbitals brings, so the crystal may be unstable against one.", "The values with spin–orbit coupling rest on a further run, with no atom moved. All the others leave it out. In our tests on six compounds, our DFT code and VASP differed by 0.01 eV per atom on average in the coupling's effect on the formation energy.", "The hull is built from a list of measured and predicted phases of these elements, in the same method. Most of those were relaxed by a learned potential and then loosely by DFT, which in a few left the potential's cell as it was.", "Without spin–orbit coupling, which lowers free atoms of Tl, Pb, Bi and Po, the cohesive energy is too high.", "A label such as O1 counts that element's sites, in the structure's order.", "The formation energy is relative to bcc K, hcp Tl, grey Sn and O₂ molecules.", "Our list of phases has no other structure of this formula, so none was compared.", "The gap of an oxide of Zn, Cd, In or tetravalent Sn in r²SCAN is often half the real one."], "structure": {"cell": {"a": 5.812, "b": 9.913, "c": 6.58, "beta": 108.04}, "sites": [["K", "4g", 0, 0.1723, 0], ["Tl", "4h", 0, 0.3347, 0.5], ["Sn", "2c", 0, 0, 0.5], ["O", "4i", 0.2414, 0, 0.3208], ["O", "8j", 0.2138, 0.156, 0.6822]], "relaxed_in": "r²SCAN", "before_relaxation": {"source": "a calculated one from the Alexandria database", "space_group": "C2/m", "cell": {"a": 5.905, "b": 10.041, "c": 6.68, "beta": 108.11}, "sites": [["K", "4g", 0, 0.1718, 0], ["Tl", "4h", 0, 0.3344, 0.5], ["Sn", "2c", 0, 0, 0.5], ["O", "4i", 0.2419, 0, 0.321], ["O", "8j", 0.2135, 0.1562, 0.6834]]}}, "values": {"formation_energy_eV_per_atom": -1.373, "energy_above_hull_meV_per_atom": 5, "cohesive_energy_eV_per_atom": 3.75, "band_gap_eV": 1.61, "gap_is_direct": false, "least_direct_gap_eV": 1.64, "density_g_per_cm3": 6.46, "volume_Å3_per_atom": 16.39, "magnetic_order": "none", "formation_energy_with_spin_orbit_eV_per_atom": -1.354, "band_gap_with_spin_orbit_eV": 1.61, "least_direct_gap_with_spin_orbit_eV": 1.63, "dimensions_of_bonding": 3, "is_polar": false, "nearest_neighbours_Å": {"Sn–O": 2.09, "Tl–O": 2.28, "K–O": 2.74}, "neighbours": {"K": "6 O (2 at 2.74, 2 at 2.75 and 2 at 2.81 Å)", "Tl": "6 O (2 at 2.28, 2 at 2.29 and 2 at 2.33 Å) [TlO₆ octahedron, angles 77 to 100°]", "Sn": "6 O (2 at 2.09 and 4 at 2.11 Å) [SnO₆ octahedron, angles 86 to 94°]", "O1": "1 Sn at 2.09 Å, 2 Tl at 2.29 Å and 2 K at 2.74 Å", "O2": "1 Sn at 2.11 Å, 2 Tl at 2.28 and 2.33 Å and 2 K at 2.75 and 2.81 Å"}, "shortest_distances_of_other_pairs_Å": {"Tl–Tl": 3.28, "K–K": 3.29, "Tl–Sn": 3.32, "K–Tl": 3.65, "K–Sn": 3.71}, "lowest_mixture_of_other_formulas": [{"formula": "KTlO2", "space_group": "R-3m", "share_of_atoms": 0.485, "formation_energy_eV_per_atom": -1.182, "structure_is_from": "the Materials Project"}, {"formula": "K2Sn3O7", "space_group": "Pnma", "share_of_atoms": 0.364, "formation_energy_eV_per_atom": -1.886, "structure_is_from": "the Materials Project"}, {"formula": "Tl2O3", "space_group": "Ia-3", "share_of_atoms": 0.151, "formation_energy_eV_per_atom": -0.783, "structure_is_from": "the Materials Project"}], "energy_above_that_mixture_meV_per_atom": 5}, "notes_on_the_results": {"notes": ["Through its 6 O, Tl shares edges with 3 Tl and 3 Sn. Through its 6 O, Sn shares edges with 6 Tl. That count leaves out K.", "The relaxed crystal is itself among the listed phases, one from Alexandria.", "No moments survive from a start with parallel spins.", "The band gap is indirect, from a point near k = (0.28, 1, −0.28) to Γ. The least direct gap lies at Γ. Here k is in the reciprocal axes of the conventional cell."]}, "run_times": {"relaxation_and_ground_state": ["The learned potential PET-MAD, first guess at the structure, which DFT may not use (11 atoms): 13 s on 4 vCPUs (Intel Xeon).", "Our DFT code, r²SCAN single point, 3 runs (11 atoms): from 5 s (32 k-points) to 14 s (245 k-points) on 4 vCPUs (AMD EPYC), summing to 32 s.", "Our DFT code, r²SCAN relaxation (11 atoms, 60 k-points, 5 steps): 12 s on 4 vCPUs (AMD EPYC).", "Our DFT code, r²SCAN single point with band energies (11 atoms, 60 k-points, bands at 119 k-points): 22 s on 16 vCPUs (Intel Xeon).", "Our DFT code, r²SCAN single point with band energies, 3 runs (11 atoms, 60 k-points): from 7 s (bands at 10 k-points) to 16 s (bands at 32 k-points) on 4 vCPUs, summing to 36 s.", "Our DFT code, r²SCAN+SOC single point with band energies (11 atoms, 32 k-points, bands at 12 k-points): 9 s on 16 vCPUs (AMD EPYC).", "Together these used 14 vCPU-minutes."]}}